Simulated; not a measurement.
{"formula": "Ta2Te3", "space_group": "C2/m", "property": "phonon-limited electrical resistivity", "method": {"name": "Harmonic phonons and their coupling to the electrons by linear response in r²SCAN, without spin–orbit coupling, and then the Boltzmann equation, whose result our own script scales to the converged plasma energy", "program": "dft", "known_error": "In our tests it gave 0.35 to 1.6 times the measured resistivities of 37 compounds, and typically 0.85 times."}, "notes": ["The mesh of phonons stands for a supercell 12 Å wide. The electrons' smearing of 0.4 eV, with which the phonons were calculated, can hide a weak charge-density wave. For the sums over the Fermi surface, the phonons and their coupling were interpolated onto a much denser mesh.", "The resistivity that is given without an axis is the inverse of the conductivity's mean over directions, the mean free path is a mean too, and the plasma energy a root mean square.", "Spin–orbit coupling is left out, which may matter with Ta.", "In our tests on 20 superconductors, λ in r²SCAN was typically 1.5 times the value inferred from experiment."], "caution": "Some of these results are doubtful; see the notes after them.", "values": {"resistivity_300K_microohm_cm": 220, "principal_resistivity_300K_microohm_cm": [140, 230, 420], "directions_of_principal_resistivity": ["along b", "at 25° to a", "at 59° to c"], "resistivity_rise_300K_percent_per_K": 0.34, "resistivity_77K_microohm_cm": 46, "resistivity_of_8nm_wire_along_best_of_three_axes_300K_microohm_cm": 180, "current_weighted_mean_free_path_300K_nm": 2.9, "drude_lifetime_300K_fs": 8.6, "electronic_thermal_conductivity_by_wiedemann_franz_300K_W_per_m_K": 3.4, "plasma_energy_eV": 1.6, "principal_plasma_energy_eV": [1.2, 1.7, 1.9], "directions_of_principal_plasma_energy": ["at 53° to c", "at 18° to a", "along b"], "root_mean_square_fermi_speed_1e6_m_per_s": 0.29, "states_of_both_spins_at_fermi_level_per_eV_per_atom": 0.33, "electron_phonon_coupling_lambda": 0.49, "transport_electron_phonon_coupling": 0.48, "phonon_energy_below_which_half_of_the_transport_coupling_lies_meV": 8.9, "phonon_energy_below_which_half_of_the_resistivity_at_77K_lies_meV": 8.3}, "structure": {"cell": {"a": 14.673, "b": 3.518, "c": 12.294, "beta": 123.47}, "sites": [["Ta", "4i", 0.0835, 0, 0.1448], ["Ta", "4i", 0.2721, 0, 0.6117], ["Te", "4i", 0.0695, 0, 0.361], ["Te", "4i", 0.3104, 0, 0.2878], ["Te", "4i", 0.3968, 0, 0.0277]], "relaxed_in": "r²SCAN+rVV10", "starting_structure": "a measured one from the Crystallography Open Database"}, "ground_state": {"method": "r²SCAN+rVV10", "program": "dft", "energy_above_hull_meV_per_atom": 0, "magnetic_order": "none"}, "notes_on_the_results": {"notes": ["The values aren't for the structure given, but for the one to which it relaxes again in r²SCAN without dispersion forces, where its volume is 4.6% larger and its cell's proportions change by 3%.", "In μΩ cm, the resistivity is 1207 times the transport coupling, λ_tr, over the square of the plasma energy in eV, times 0.98 for how fully 300 K excites the phonons, and times 0.99 for the rest: the current favours the states that scatter least, and the bands change within kT of the Fermi level. The rise with temperature and the value at 77 K are by Ziman's formula, which at 77 K lay 10 to 80% above the full Boltzmann equation in our tests.", "The mean free path is so short that a real crystal's resistivity would begin to saturate, below the value given. The wire is a square one along b, the best of three directions at right angles, whose walls scatter every electron diffusely. Wires in other directions may differ: in our two tests on cubic metals, they gave up to 7% more in NiAl, and about twice as much in ReO₃.", "The mean free path isn't scaled to the converged plasma energy, and its convergence with the mesh for the Fermi surface wasn't checked. With an eighth of the points on the mesh for the Fermi surface, the resistivity comes out within 1%, and the wire's differs by 1%. The full mesh's density of states is within 3% of the converged one. The phonons' own mesh wasn't refined. The phonons were calculated directly at none of the wavevectors that would double the primitive cell, so an instability there could be missed.", "The remaining notes are on the crystal's structure and ground state.", "Learned potentials relaxed some other structures of this formula and put them higher, and DFT didn't calculate them, so one may still be lower."]}, "run_times": {"this_property": ["r²SCAN single point (10 atoms, 48 k-points): 9 s on 4 vCPUs (AMD EPYC).", "r²SCAN relaxation, 2 runs (10 atoms): 16 s (144 k-points, 8 steps) and 25 s (400 k-points, 6 steps) on 16 vCPUs (AMD EPYC).", "r²SCAN DFPT electron–phonon coupling with its ground state, Boltzmann resistivity and Eliashberg equations (10 atoms, 135 k-points, 5-point q-mesh, 2,560-point fine k- and q-mesh): 62 min on 60 vCPUs (AMD EPYC).", "Together these used 62 vCPU-hours."]}}